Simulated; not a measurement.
{"material": "amorphous Ge₄₉Te₂₈Se₂₃", "family": "selector and phase-change alloys", "design": {"base": "Ge", "second": "Te", "second_percent": 28, "third": "Se", "third_percent": 23, "fourth": null, "fourth_percent": 0}, "nominal_atomic_percent": {"Ge": 49.0, "Se": 23.0, "Te": 28.0}, "method": "One cell of this glass, which learned potentials quenched from the melt and DFT then relaxed. One cell's values scatter about the glass's. The melts were cooled under a load, which was chosen to bring six trial glasses near their measured densities. So fast a quench leaves more disorder than a real glass has, and the composition may really crystallise or unmix. The cells were relaxed in r²SCAN+rVV10 at one k-point, without spin, first by VASP and then more tightly by our DFT code, which moved this cell's atoms by up to 0.27 Å. The density, the neighbours, the spectrum and HSE06's levels are our DFT code's, of the cells as it left them. The moduli, the formation energy and any dielectric constant are VASP's, of the cells as VASP had left them. A cell counts as relaxed if no force is over 0.15 eV/Å. A learned potential proposes how the ions follow a strain or a field, and directions in which it slides are pinned. That can leave one cell's modulus a fifth too high. The moduli are Voigt's averages, an upper bound. Neighbours are counted within 0.4 Å of the sum of their covalent radii but not across four-membered rings, and their means are over the atoms. The mean bond length averages each kind of bond's median. The formation energy is from the elements' crystals and molecules, whose runs had their own cutoff and k-meshes, with no correction. The electrons' responses are plain r²SCAN's. The spectrum is our DFT code's, of independent electrons on a 2×2×2 mesh, with the empty bands raised by HSE06's shift. Tauc's line is fitted where α is 100,000 to 400,000 per cm. The index is at 1550 nm, from that spectrum alone. The index leaves out the defects' absorption, below the Tauc gap or under 0.25 eV in r²SCAN. A nearly gapless cell's index can be a fifth from the others'. In plain r²SCAN this cell's gap is 0.45 eV at Γ, but 0.28 eV on the spectrum's mesh, so a gap at Γ overstates its band gap.", "check_against_measurements": {"summary": "Against measurements on chalcogenide films and glasses, this method's mean error, and its root-mean-square error in a change, were: density 3% low and 4% (32 cases, and 1 with no value); Young's modulus 14% low and 20% (32 cases); index 7% high and 11% (18 cases); dielectric constant κ 4% high and 24% (8 cases, and 2 with no value); Tauc gap 22% low and 29% (27 cases). Over amorphous materials of all sorts, they were 1% high and 2% for 50 bond lengths, and 1% high and 13% for 53 coordination numbers. Between like materials the Tauc gap did no better than predicting no change. There were too few cases to judge dielectric constant κ. No formation energy or thermal conductivity was compared. The check didn't have our DFT code's relaxation, spectra and levels, so the errors with those are untested.", "properties": {"density": {"bar": "met", "least_change_taken_as_resolved": "10%"}, "Young's modulus": {"bar": "missed, with an error in a change of 20%, against a bar of 13% and 44% for predicting no change", "least_change_taken_as_resolved": "22%"}, "refractive index": {"bar": "missed, with an error in a change of 11%, against a bar of 3.5% and 22% for predicting no change", "least_change_taken_as_resolved": "13%"}, "mean bond length": {"bar": "missed, with an error in a change of 2.7% among films, against a bar of 2% and 22% for predicting no change", "least_change_taken_as_resolved": "4%"}, "mean coordination number": {"bar": "missed, with an error in a change of 13% (15% among films), against a bar of 10% and 69% for predicting no change", "least_change_taken_as_resolved": "17%"}}, "failed": {"Tauc gap, between like materials": "an error in a change of 29%, against a bar of 9% and 24% for predicting no change"}}, "atoms_in_the_cell": {"Ge": 49, "Se": 23, "Te": 28}, "density_g_per_cm3": 5.173, "youngs_modulus_gpa": null, "mean_coordination": 3.04, "mean_bond_length_angstrom": 2.615, "formation_energy_ev_per_atom": -0.01, "refractive_index": 4.29, "tauc_gap_ev": 0.506, "bulk_modulus_gpa": null, "shear_modulus_gpa": null, "hse06_gap_between_levels_at_gamma_ev": 0.691, "failures": ["It gave no response to a field. As VASP had left it, its gap in r²SCAN is under 0.25 eV, which is too narrow for a finite field."], "structure_from_the_learned_potential": {"cubic_cell_side_angstrom": 14.182, "positions_angstrom": {"Ge": [[7.967, 9.858, 11.72], [13.637, 11.226, 4.631], [11.208, 6.96, 7.014], [4.685, 14.161, 10.568], [1.455, 12.846, 4.583], [8.267, 4.451, 7.633], [2.63, 6.753, 12.53], [2.637, 10.719, 0.531], [11.779, 2.335, 11.088], [13.292, 5.105, 8.825], [9.094, 7.878, 0.587], [3.444, 3.726, 2.1], [1.201, 13.983, 0.244], [11.778, 3.593, 7.648], [1.468, 10.317, 11.423], [3.361, 7.297, 2.635], [2.654, 8.055, 8.316], [4.981, 11.452, 6.436], [10.798, 4.656, 5.489], [9.835, 11.27, 13.412], [6.935, 2.844, 4.869], [4.926, 10.855, 3.889], [8.581, 12.531, 8.997], [11.085, 3.754, 13.066], [5.33, 6.246, 3.968], [12.461, 6.162, 2.029], [12.246, 12.425, 13.638], [13.223, 7.292, 5.386], [5.24, 2.787, 8.476], [8.246, 13.297, 4.353], [7.718, 2.015, 11.103], [0.793, 12.807, 7.141], [13.473, 1.813, 7.22], [4.834, 2.764, 6.043], [0.9, 9.829, 8.859], [12.422, 0.742, 5.214], [1.096, 5.125, 7.413], [6.232, 8.562, 8.896], [4.248, 3.548, 12.211], [0.949, 4.912, 13.782], [4.156, 7.308, 0.309], [10.677, 9.491, 2.816], [11.351, 14.058, 10.498], [12.159, 13.841, 1.985], [7.411, 9.624, 1.28], [10.638, 2.273, 4.453], [8.975, 6.213, 12.945], [5.886, 14.1, 3.794], [8.599, 8.654, 8.044]], "Se": [[1.631, 5.581, 2.104], [3.704, 4.526, 4.915], [9.993, 8.83, 6.112], [6.313, 2.055, 2.698], [2.505, 11.693, 8.395], [11.232, 5.994, 12.215], [6.715, 9.19, 3.492], [12.986, 5.083, 4.268], [8.44, 11.76, 1.176], [9.372, 6.416, 8.725], [11.071, 9.196, 0.256], [6.672, 0.881, 8.966], [1.382, 6.985, 5.898], [2.397, 2.887, 13.777], [6.332, 4.768, 9.127], [2.886, 5.704, 8.866], [13.113, 0.569, 13.673], [7.61, 5.08, 5.088], [10.21, 3.106, 9.404], [10.774, 13.709, 8.237], [4.896, 12.602, 2.206], [1.189, 3.013, 6.291], [0.218, 0.287, 8.775]], "Te": [[14.067, 3.651, 10.844], [8.632, 3.833, 13.958], [5.37, 9.599, 13.865], [7.16, 7.206, 11.385], [7.726, 11.584, 6.41], [2.568, 9.707, 3.418], [11.338, 12.533, 4.552], [0.159, 0.823, 3.424], [2.579, 12.581, 12.44], [3.682, 8.719, 10.867], [12.772, 7.586, 9.239], [13.352, 8.957, 3.23], [6.123, 11.022, 10.064], [5.65, 5.26, 1.223], [10.042, 1.388, 2.095], [8.717, 1.261, 6.013], [12.82, 3.679, 0.873], [9.851, 6.764, 2.804], [5.673, 1.233, 12.823], [3.156, 2.279, 9.94], [9.92, 10.112, 9.781], [9.102, 13.92, 11.89], [4.744, 8.628, 6.661], [12.879, 11.986, 11.114], [1.025, 8.689, 13.589], [13.143, 10.788, 7.231], [3.931, 0.409, 5.57], [0.045, 11.665, 1.154]]}}, "structure_relaxed_by_dft": {"cubic_cell_side_angstrom": 14.215, "positions_angstrom": {"Ge": [[7.877, 9.763, 11.776], [13.647, 11.29, 4.706], [11.256, 6.858, 7.245], [4.491, 14.206, 10.706], [1.48, 12.898, 4.556], [8.329, 4.35, 7.734], [2.477, 6.971, 12.455], [2.633, 10.798, 0.605], [11.847, 2.193, 11.15], [13.376, 5.087, 8.97], [9.152, 7.92, 0.541], [3.489, 3.67, 2.083], [1.174, 0.037, 0.461], [11.851, 3.601, 7.742], [1.51, 10.973, 11.363], [3.412, 7.259, 2.607], [2.536, 8.005, 7.529], [5.073, 11.416, 6.364], [10.772, 4.718, 5.675], [9.904, 11.316, 13.434], [6.977, 2.756, 4.882], [4.961, 10.888, 3.809], [8.581, 12.386, 9.001], [11.141, 3.74, 13.063], [5.486, 6.199, 3.924], [12.465, 6.253, 2.117], [12.275, 12.528, 13.821], [13.197, 7.489, 5.546], [5.251, 2.723, 8.503], [8.194, 13.29, 4.282], [7.723, 1.945, 10.978], [0.818, 12.778, 7.175], [13.523, 1.818, 7.31], [4.875, 2.733, 6.065], [1.279, 9.75, 8.918], [12.485, 0.846, 5.275], [1.111, 5.04, 7.472], [6.048, 8.267, 8.812], [4.295, 3.687, 12.207], [1.08, 5.168, 13.966], [4.041, 7.285, 0.231], [10.599, 9.439, 2.939], [11.283, 13.936, 10.612], [12.112, 13.906, 2.076], [7.42, 9.652, 1.19], [10.678, 2.389, 4.559], [9.021, 6.238, 12.952], [5.803, 14.089, 3.818], [8.5, 8.578, 7.999]], "Se": [[1.639, 5.563, 2.235], [3.814, 4.554, 4.94], [10.113, 8.734, 6.198], [6.356, 1.989, 2.704], [2.624, 11.806, 8.442], [11.235, 5.935, 12.108], [6.77, 9.237, 3.413], [12.924, 5.217, 4.354], [8.394, 11.814, 1.097], [9.333, 6.39, 8.809], [11.139, 9.267, 0.369], [6.606, 0.778, 8.941], [1.361, 6.768, 5.709], [2.405, 3.08, 13.796], [6.378, 4.654, 9.241], [2.988, 5.902, 8.661], [13.158, 0.642, 13.718], [7.686, 4.977, 5.14], [10.293, 2.955, 9.444], [10.722, 13.5, 8.345], [4.851, 12.649, 2.139], [1.212, 2.952, 6.329], [0.137, 0.211, 8.816]], "Te": [[14.096, 3.579, 10.986], [8.673, 3.89, 13.997], [5.297, 9.554, 13.892], [7.091, 7.124, 11.515], [7.849, 11.532, 6.327], [2.579, 9.719, 3.344], [11.375, 12.7, 4.66], [0.122, 0.862, 3.433], [2.689, 13.046, 12.696], [3.675, 9.078, 10.649], [12.943, 7.592, 9.358], [13.325, 9.047, 3.273], [5.936, 10.8, 10.03], [5.609, 5.236, 1.093], [10.331, 1.725, 2.083], [8.768, 1.179, 6.001], [13.004, 3.851, 0.775], [9.818, 6.715, 2.772], [5.687, 1.353, 12.8], [3.129, 2.357, 9.976], [9.818, 9.987, 9.837], [8.996, 13.879, 11.953], [4.892, 8.557, 6.355], [12.837, 11.861, 11.254], [1.002, 8.984, 13.474], [13.366, 10.632, 7.282], [3.838, 0.401, 5.616], [0.095, 11.822, 1.254]]}}, "structure_as_vasp_had_left_it": {"cubic_cell_side_angstrom": 14.206, "positions_angstrom": {"Ge": [[7.968, 9.811, 11.756], [13.702, 11.251, 4.665], [11.253, 6.84, 7.227], [4.485, 14.169, 10.674], [1.522, 12.916, 4.533], [8.282, 4.354, 7.802], [2.557, 7.046, 12.361], [2.68, 10.822, 0.635], [11.802, 2.176, 11.18], [13.333, 5.062, 8.968], [9.147, 7.917, 0.581], [3.4, 3.719, 1.996], [1.212, 0.043, 0.443], [11.798, 3.58, 7.731], [1.444, 10.933, 11.398], [3.429, 7.285, 2.529], [2.519, 7.976, 7.524], [5.11, 11.423, 6.412], [10.77, 4.732, 5.629], [9.94, 11.309, 13.455], [6.966, 2.813, 4.932], [4.972, 10.92, 3.841], [8.604, 12.241, 8.974], [11.101, 3.704, 13.118], [5.444, 6.184, 3.883], [12.425, 6.208, 2.097], [12.306, 12.546, 13.817], [13.205, 7.485, 5.533], [5.214, 2.758, 8.53], [8.235, 13.36, 4.253], [7.706, 1.916, 10.991], [0.83, 12.745, 7.153], [13.475, 1.795, 7.293], [4.849, 2.77, 6.087], [1.296, 9.719, 8.946], [12.454, 0.84, 5.234], [1.08, 5.019, 7.46], [6.049, 8.371, 8.878], [4.257, 3.66, 12.202], [0.944, 5.159, 13.834], [4.111, 7.352, 0.155], [10.614, 9.413, 2.994], [11.294, 13.898, 10.579], [12.096, 13.846, 2.073], [7.449, 9.682, 1.233], [10.646, 2.384, 4.486], [9.007, 6.227, 12.984], [5.826, 14.134, 3.836], [8.5, 8.614, 7.938]], "Se": [[1.608, 5.646, 2.138], [3.77, 4.555, 4.926], [10.19, 8.762, 6.179], [6.333, 2.071, 2.742], [2.638, 11.771, 8.429], [11.228, 5.903, 12.164], [6.768, 9.242, 3.444], [12.94, 5.203, 4.342], [8.446, 11.837, 1.14], [9.315, 6.414, 8.792], [11.146, 9.244, 0.394], [6.592, 0.813, 8.929], [1.37, 6.741, 5.688], [2.339, 3.071, 13.768], [6.33, 4.682, 9.319], [2.955, 5.868, 8.667], [13.223, 0.643, 13.615], [7.64, 5.044, 5.275], [10.252, 2.939, 9.461], [10.668, 13.487, 8.311], [4.876, 12.68, 2.159], [1.193, 2.919, 6.334], [0.08, 0.17, 8.797]], "Te": [[14.059, 3.546, 10.989], [8.627, 3.874, 14.031], [5.36, 9.649, 13.883], [7.122, 7.171, 11.515], [7.891, 11.54, 6.284], [2.598, 9.722, 3.374], [11.401, 12.64, 4.585], [0.116, 0.876, 3.398], [2.684, 12.998, 12.658], [3.677, 9.033, 10.625], [12.926, 7.576, 9.371], [13.348, 8.994, 3.242], [6.048, 10.941, 10.023], [5.598, 5.244, 1.054], [10.149, 1.519, 2.077], [8.772, 1.224, 6.027], [12.923, 3.763, 0.847], [9.781, 6.701, 2.819], [5.652, 1.313, 12.801], [3.086, 2.328, 9.974], [9.912, 9.951, 9.79], [8.935, 13.742, 11.82], [4.893, 8.558, 6.397], [12.824, 11.772, 11.242], [1.048, 8.976, 13.506], [13.379, 10.593, 7.246], [3.865, 0.399, 5.67], [0.117, 11.804, 1.265]]}}, "notes_on_the_results": {"why_null": "Values of youngs_modulus_gpa, bulk_modulus_gpa and shear_modulus_gpa that aren't known to be sound are left out."}, "run_times": ["melt and quench on a learned NEP in LAMMPS, and an anneal on PET-MAD-S 1.6, 6 runs (100 atoms): 1,043 to 1,456 s each on 4 vCPUs (AMD EPYC).", "r²SCAN+rVV10 relaxation in our DFT code, 6 runs (100 atoms): 49 to 279 s each on 8 vCPUs (AMD EPYC, Intel Xeon).", "r²SCAN optical spectrum and HSE06 levels in our DFT code, 6 runs (100 atoms): 102 to 342 s each on 16 vCPUs (AMD EPYC, Intel Xeon)."]}